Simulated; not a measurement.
{"formula": "Ac2CdN2Br2", "space_group": "C2/m", "property": "effective masses", "method": {"name": "r²SCAN+rVV10 without spin–orbit coupling or phonons, as the bare bands' conductivity masses, averaged over each edge's carriers at 300 K", "program": "The DFT code and BoltzTraP2 26.3.1", "known_error": "In our tests against HSE06 with spin–orbit coupling, r²SCAN's mean masses were 8% off for the electrons of 12 semiconductors and 13% off for the holes of nine, which were mostly too light."}, "notes": ["A carrier's mass is the harmonic mean over directions.", "The distance to the next band is the least at one k-point, among the states within 0.1 eV of the edge.", "Spin–orbit coupling on its heavy atoms can change the masses markedly.", "Coordinates of k are in the reciprocal axes of the conventional cell.", "The remaining notes are on the crystal's structure and ground state.", "The gap in r²SCAN+rVV10 is typically 20 to 30% too narrow, by our tests."], "caution": "Some of these results are doubtful; see the notes after them.", "values": {"electron_mass_mₑ": 0.39, "electron_masses_by_direction_mₑ": {"along b": 0.31, "at 15° from [10−1]": 0.35, "at 10° from [101]": 0.62}, "electron_density_of_states_mass_mₑ": 0.39, "effective_density_of_conduction_states_at_300_K_per_cm3": 6.1e+18, "conduction_bottom_at": "Γ", "distance_to_the_next_conduction_band_eV": 0.73, "hole_mass_mₑ": 2.3, "hole_masses_by_direction_mₑ": {"at 7° from a": 1.4, "along b": 1.9, "at 7° from the normal to the ab plane": 12}, "hole_density_of_states_mass_mₑ": 8.2, "effective_density_of_valence_states_at_300_K_per_cm3": 5.9e+20, "valence_top_at": "zone-boundary point k = (0.5, 0.5, −0.5)", "distance_to_the_next_valence_band_eV": 0.0}, "structure": {"cell": {"a": 12.157, "b": 4.095, "c": 8.272, "beta": 121.5}, "sites": [["Cd", "2a", 0, 0, 0], ["Ac", "4i", 0.1954, 0, 0.7738], ["N", "4i", 0.1871, 0, 0.0665], ["Br", "4i", 0.4191, 0, 0.6276]], "relaxed_in": "r²SCAN+rVV10", "starting_structure": "a calculated one from the Alexandria database"}, "ground_state": {"method": "r²SCAN+rVV10", "program": "dft", "energy_above_hull_meV_per_atom": 12, "magnetic_order": "none"}, "notes_on_the_results": {"notes": ["HSE06 puts the valence top near k = (1, 0.36, 0), so the holes' masses may differ from these."]}, "run_times": {"this_property": ["r²SCAN+rVV10 single point with band energies, 2 runs (7 atoms, 60 k-points): 21 s (bands at 1 k-point) and 25 s (bands at 85 k-points) on 4 vCPUs (Intel Xeon).", "r²SCAN+rVV10 single point with band energies, 4 runs (7 atoms, 60 k-points): from 11 s (bands at 296 k-points) to 19 s (bands at 320 k-points) on 16 vCPUs (Intel Xeon), summing to 58 s.", "BoltzTraP2, band interpolation and Boltzmann transport (7 atoms, 4 bands, 613 irreducible k-points): 6 s on 4 vCPUs (AMD EPYC).", "Together these used 19 vCPU-minutes."]}}